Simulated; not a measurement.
{"material": "amorphous SiO₂/largely crystalline HfO₂ with an oxide layer of 75% Ti and 25% Dy", "family": "dipole layers between amorphous silica and largely crystalline hafnia", "design": {"dopant": "Dy", "codopant": "Ti", "share": 75}, "added_cations_1e14_per_cm2": {"Dy": 1.81, "Ti": 5.44}, "method": "Learned potentials made this structure. NEP89 quenched the two films, and PET-MAD relaxed them, and then, with every mass set to 25 u, melted the middle of the stack at 5000 K, held it at 3200 K for 4.5 ps, cooled it to 1400 K in 9 ps and then to 100 K, and relaxed it. r²SCAN in our DFT code at 500 eV (PAW, Γ point, dipole correction) then relaxed it for up to 12 steps, towards 0.12 eV/Å. Atoms tagged 0 stayed where the potentials put them, and those tagged 2 moved as one body. The undoped stacks' and crystalline oxides' values were calculated beforehand in our DFT code, with the same PAW files. A threshold shift is the vacuum step of a blank, which is the same stack with a layer of HfO₂, less this stack's. The learned potential is poor for open 4f shells, so it melted Y in place of Dy, and only the DFT relaxation tells the two apart. There Dy is trivalent, with its 4f electrons held in the core, so their levels are left out of the gap.", "check_against_measurements": "This method missed its check: for six elements, differences between mean shifts were 0.32 V off, where 0.25 was allowed and predicting no change gives 0.44. That supports a large change's direction, and not its size. The other quantities are unchecked. Measured with Dy alone, in other stacks: about −0.25 V from a 1 nm cap, of which an unknown share reached the interface (Van Elshocht et al., Journal of Vacuum Science and Technology B 27, 209, 2009). Measured with Ti alone, in other stacks: about +0.25 V for 1 nm of its oxide (Maeng et al., Applied Physics Letters 96, 082905, 2010).", "limits": "There is no silicon channel, gate metal or fixed charge, and the layer was put at the interface by hand. The potentials have no explicit long-range electrostatics. PET-MAD's energies favour large dipoles more than r²SCAN's do, so it probably exaggerates differences between layers. The slab's free faces can set its gap. The melt's height is fixed by an assumed volume for each oxide, which the added thickness mostly repeats.", "note": "This is one small glass. Its step scatters from glass to glass by 0.6 to 1.2 V, depending on the layer, so only the mean of many is a prediction. A state's shares are as our DFT code divides it among the atoms, and another division would give other shares.", "caution": "Some of these results are doubtful; see the notes after them.", "zero_of_the_shifts": "The blank only adds HfO₂ to HfO₂, which should shift nothing, yet its vacuum step lies 0.26 ± 0.05 V from that of the stack with no layer, for an unknown cause. So the zero of these shifts is unsure by about that much, and those from the blank were mostly more negative than the measured ones. This layer's mean shift is negative from the blank and positive from the stack with no layer, so the calculation doesn't show which way it moves a threshold.", "threshold_shift_of_all_cells_V": {"mean": -0.011, "standard_error": 0.064, "cells": 127, "mean_from_the_stack_with_no_layer": 0.257}, "r2SCAN": {"vacuum_step_hafnia_less_silica_eV": -2.1, "slab_gap_eV": 2.586, "highest_filled_state_shares": {"O": 0.94, "Si": 0.03, "Hf": 0.01, "Ti": 0.0, "Dy": 0.02}, "lowest_empty_state_shares": {"O": 0.19, "Si": 0.0, "Hf": 0.04, "Ti": 0.77, "Dy": 0.0}, "threshold_shift_V": 0.871, "largest_force_left_eV_per_angstrom": 0.074, "dopants": {"Dy": {"effective_coordination_number": 4.52, "oxygen_bond_angstrom": 2.195, "share_of_its_oxygens_on_Si": 0.5, "share_of_its_oxygens_on_Hf": 0.5}, "Ti": {"effective_coordination_number": 4.1, "oxygen_bond_angstrom": 1.859, "share_of_its_oxygens_on_Si": 0.35, "share_of_its_oxygens_on_Hf": 0.58}}, "Si_O_Si_bridges": 37, "oxygens_on_one_Si": 21, "O_O_bonds": 0}, "structure_from_the_learned_potentials": {"cell_angstrom": [10.5, 10.5, 29.0], "elements": "O Si O O Si Si O O O O O Si O Si O Si O O Si O O O O Si Si O Si O Si O Si O O O Si Si O O Si O O O Si O Si O Si Si Si O O O Si Si O O O Si O O O O O O O Si O O O O O O O O O Hf Hf O O O O O O O O Hf O O O O O O O Hf O O O O O O Hf Hf O O O O Hf O Hf Hf O O O Hf Hf O O O O Hf O O O Hf O Hf O O O Hf Hf Hf O Hf O Hf O Hf Hf Hf Hf O O Hf O O Ti O O O O O O Ti O O Ti Ti O Dy O Ti O O Dy O Ti", "tags": "10000011001001100010110110111100101010111001000100110000111000100000101021221112222212211222121221111221111112211112122111212222222222111122111111111111111111111111111", "positions_angstrom": [[8.369, 9.319, 9.711], [5.124, 1.172, 6.276], [5.323, 3.706, 8.614], [8.865, 1.651, 5.979], [7.66, 2.62, 6.498], [10.136, 1.412, 6.949], [7.197, 2.88, 15.428], [4.71, 9.241, 12.803], [8.237, 4.099, 6.246], [4.528, 6.225, 8.62], [6.369, 4.843, 11.99], [8.641, 9.618, 8.106], [7.549, 8.554, 5.255], [3.626, 10.112, 12.138], [1.32, 4.482, 12.104], [0.167, 6.698, 8.64], [8.772, 8.165, 7.404], [3.753, 8.69, 9.081], [2.769, 9.884, 9.44], [9.89, 0.076, 7.828], [4.958, 1.672, 16.311], [7.22, 9.419, 12.03], [0.75, 8.021, 7.844], [7.383, 6.082, 12.489], [0.148, 6.456, 16.308], [2.434, 0.303, 8.14], [7.36, 8.464, 10.708], [8.725, 5.384, 13.0], [2.273, 3.684, 11.005], [3.246, 4.497, 10.007], [5.025, 7.752, 8.665], [9.002, 6.321, 5.436], [6.114, 2.062, 10.424], [10.246, 2.674, 7.978], [5.904, 1.972, 15.062], [6.013, 2.256, 8.811], [0.858, 6.086, 14.921], [3.163, 4.462, 7.217], [10.298, 2.61, 9.643], [2.437, 0.16, 12.974], [5.144, 2.887, 13.81], [3.552, 1.296, 5.896], [1.809, 5.321, 6.915], [4.606, 5.031, 16.664], [9.44, 5.14, 6.464], [1.423, 5.681, 8.468], [2.34, 0.419, 6.53], [0.649, 8.238, 11.17], [8.935, 7.883, 5.796], [7.305, 10.165, 7.382], [3.646, 0.15, 10.636], [7.914, 2.583, 12.462], [4.047, 4.688, 8.609], [1.264, 8.144, 6.295], [5.156, 1.198, 7.914], [0.493, 4.634, 6.194], [6.069, 8.149, 9.81], [3.531, 3.349, 13.582], [9.621, 1.248, 10.103], [9.471, 5.82, 7.942], [0.996, 1.225, 6.124], [10.416, 8.448, 5.391], [10.096, 7.935, 16.408], [2.024, 6.709, 6.048], [6.22, 2.295, 5.786], [6.49, 9.203, 6.333], [7.465, 2.416, 8.102], [5.609, 8.139, 7.189], [10.42, 7.172, 10.144], [2.268, 9.375, 6.008], [9.618, 3.814, 10.487], [5.518, 10.246, 5.599], [4.336, 4.998, 23.695], [5.796, 3.323, 18.329], [6.82, 10.247, 21.928], [8.295, 3.248, 23.315], [10.046, 4.782, 18.547], [6.01, 8.51, 20.08], [0.906, 0.056, 17.926], [1.57, 3.244, 21.929], [4.338, 8.496, 23.692], [6.818, 3.248, 21.932], [9.543, 3.256, 21.727], [4.338, 1.497, 23.692], [0.981, 6.25, 17.794], [5.706, 4.998, 22.222], [4.296, 10.249, 21.735], [3.835, 9.876, 18.321], [9.912, 3.501, 14.547], [1.571, 6.744, 21.931], [1.896, 1.492, 23.742], [9.59, 1.499, 23.681], [6.008, 1.456, 20.062], [0.457, 4.995, 22.214], [8.85, 10.299, 18.033], [7.15, 8.498, 23.743], [1.895, 4.992, 23.744], [8.709, 3.243, 18.073], [8.559, 8.33, 19.711], [0.863, 1.453, 20.136], [9.95, 1.48, 18.471], [0.46, 8.493, 22.212], [4.292, 6.75, 21.737], [0.897, 5.053, 20.125], [8.468, 1.498, 19.884], [3.26, 1.715, 19.186], [4.995, 1.229, 18.256], [9.611, 1.587, 16.392], [7.325, 6.845, 19.839], [0.461, 1.494, 22.211], [7.151, 1.496, 23.742], [1.556, 8.46, 19.967], [3.832, 7.18, 18.415], [7.6, 10.078, 19.668], [2.153, 3.229, 19.814], [1.896, 8.495, 23.743], [10.115, 9.072, 12.025], [6.82, 6.747, 21.933], [1.573, 10.245, 21.926], [9.653, 9.845, 16.192], [3.328, 4.786, 19.284], [8.215, 9.49, 14.894], [9.589, 5.0, 23.688], [7.259, 3.253, 19.68], [9.591, 8.496, 23.683], [8.296, 6.746, 23.316], [4.291, 3.253, 21.737], [9.543, 6.748, 21.727], [7.149, 4.997, 23.745], [3.041, 3.243, 23.321], [8.297, 10.246, 23.313], [5.708, 1.497, 22.221], [9.546, 10.248, 21.727], [3.043, 10.243, 23.318], [6.284, 6.732, 18.108], [9.845, 3.833, 12.494], [0.064, 1.786, 12.734], [2.218, 6.661, 19.422], [3.042, 6.743, 23.321], [5.709, 8.498, 22.22], [2.126, 10.322, 19.378], [0.809, 3.21, 18.309], [8.481, 5.124, 19.703], [6.485, 9.18, 14.037], [6.29, 10.105, 18.073], [1.403, 2.665, 10.104], [6.314, 3.038, 12.008], [6.186, 0.627, 14.238], [9.532, 5.255, 16.622], [1.507, 9.304, 10.247], [6.02, 5.032, 20.158], [3.148, 7.387, 14.401], [0.6, 10.475, 14.965], [4.976, 5.182, 18.346], [3.393, 2.947, 11.998], [5.446, 8.392, 16.015], [8.927, 3.214, 15.944], [1.279, 1.211, 13.939], [7.786, 7.005, 11.228], [9.032, 0.371, 11.851], [1.66, 7.379, 12.112], [2.079, 6.335, 13.568], [3.514, 4.954, 13.786], [6.58, 6.984, 13.627], [4.883, 6.368, 15.043], [2.504, 2.526, 14.489], [5.205, 8.495, 17.871]]}, "structure_after_r2SCAN": {"cell_angstrom": [10.5, 10.5, 29.0], "elements": "O Si O O Si Si O O O O O Si O Si O Si O O Si O O O O Si Si O Si O Si O Si O O O Si Si O O Si O O O Si O Si O Si Si Si O O O Si Si O O O Si O O O O O O O Si O O O O O O O O O Hf Hf O O O O O O O O Hf O O O O O O O Hf O O O O O O Hf Hf O O O O Hf O Hf Hf O O O Hf Hf O O O O Hf O O O Hf O Hf O O O Hf Hf Hf O Hf O Hf O Hf Hf Hf Hf O O Hf O O Ti O O O O O O Ti O O Ti Ti O Dy O Ti O O Dy O Ti", "tags": "10000011001001100010110110111100101010111001000100110000111000100000101021221112222212211222121221111221111112211112122111212222222222111122111111111111111111111111111", "positions_angstrom": [[8.429, 9.292, 9.695], [5.124, 1.172, 6.276], [5.323, 3.706, 8.614], [8.865, 1.651, 5.979], [7.66, 2.62, 6.498], [10.136, 1.412, 6.949], [7.186, 2.736, 15.195], [4.751, 9.014, 12.658], [8.237, 4.099, 6.246], [4.528, 6.225, 8.62], [6.469, 4.795, 11.874], [8.641, 9.618, 8.106], [7.549, 8.554, 5.255], [3.758, 10.076, 12.124], [1.343, 4.542, 11.99], [0.167, 6.698, 8.64], [8.772, 8.165, 7.404], [3.753, 8.69, 9.081], [2.782, 9.894, 9.431], [9.89, 0.076, 7.828], [4.908, 1.507, 15.992], [7.286, 9.373, 11.952], [0.75, 8.021, 7.844], [7.457, 6.038, 12.381], [0.116, 6.296, 15.945], [2.434, 0.303, 8.14], [7.411, 8.422, 10.641], [8.782, 5.364, 12.967], [2.26, 3.668, 10.926], [3.25, 4.51, 9.992], [5.025, 7.752, 8.665], [9.002, 6.321, 5.436], [6.135, 2.008, 10.411], [10.246, 2.674, 7.978], [5.878, 1.874, 14.785], [6.013, 2.256, 8.811], [0.817, 5.872, 14.572], [3.163, 4.462, 7.217], [10.276, 2.586, 9.622], [2.786, 0.277, 13.107], [5.162, 2.894, 13.632], [3.552, 1.296, 5.896], [1.809, 5.321, 6.915], [4.677, 4.784, 16.273], [9.44, 5.14, 6.464], [1.423, 5.681, 8.468], [2.34, 0.419, 6.53], [0.709, 8.256, 11.124], [8.935, 7.883, 5.796], [7.305, 10.165, 7.382], [3.661, 0.137, 10.634], [8.037, 2.548, 12.404], [4.047, 4.688, 8.609], [1.264, 8.144, 6.295], [5.156, 1.198, 7.914], [0.493, 4.634, 6.194], [6.088, 8.135, 9.793], [3.563, 3.389, 13.437], [9.594, 1.24, 10.12], [9.471, 5.82, 7.942], [0.996, 1.225, 6.124], [10.416, 8.448, 5.391], [10.099, 7.789, 15.991], [2.024, 6.709, 6.048], [6.22, 2.295, 5.786], [6.49, 9.203, 6.333], [7.465, 2.416, 8.102], [5.609, 8.139, 7.189], [10.454, 7.168, 10.149], [2.268, 9.375, 6.008], [9.608, 3.818, 10.434], [5.518, 10.246, 5.599], [4.325, 4.824, 23.302], [5.832, 3.132, 17.974], [6.809, 10.073, 21.535], [8.284, 3.073, 22.922], [10.064, 4.636, 18.2], [5.976, 8.325, 19.654], [0.942, -0.091, 17.545], [1.559, 3.07, 21.536], [4.327, 8.322, 23.299], [6.806, 3.074, 21.539], [9.532, 3.082, 21.334], [4.327, 1.323, 23.3], [0.983, 6.101, 17.41], [5.694, 4.824, 21.829], [4.285, 10.075, 21.342], [3.861, 9.697, 17.991], [10.012, 3.327, 14.404], [1.56, 6.57, 21.538], [1.885, 1.318, 23.35], [9.579, 1.325, 23.288], [6.01, 1.303, 19.718], [0.446, 4.82, 21.821], [8.939, 10.087, 17.758], [7.139, 8.324, 23.35], [1.884, 4.818, 23.351], [8.739, 3.092, 17.772], [8.539, 8.145, 19.395], [0.876, 1.278, 19.763], [9.958, 1.32, 18.153], [0.449, 8.319, 21.819], [4.281, 6.575, 21.344], [0.921, 4.898, 19.745], [8.469, 1.338, 19.546], [3.261, 1.538, 18.834], [5.006, 1.084, 17.92], [9.56, 1.418, 16.122], [7.319, 6.649, 19.448], [0.45, 1.319, 21.818], [7.14, 1.322, 23.349], [1.593, 8.284, 19.572], [3.865, 6.975, 18.008], [7.635, 9.917, 19.323], [2.162, 3.065, 19.429], [1.885, 8.321, 23.35], [10.204, 9.03, 12.065], [6.808, 6.573, 21.54], [1.562, 10.07, 21.533], [9.766, 9.734, 15.883], [3.331, 4.608, 18.874], [8.278, 9.58, 14.618], [9.578, 4.825, 23.295], [7.267, 3.089, 19.328], [9.58, 8.321, 23.29], [8.285, 6.571, 22.923], [4.28, 3.078, 21.344], [9.532, 6.574, 21.334], [7.138, 4.823, 23.352], [3.03, 3.069, 22.928], [8.286, 10.071, 22.92], [5.697, 1.322, 21.828], [9.535, 10.074, 21.334], [3.032, 10.069, 22.926], [6.304, 6.536, 17.703], [9.921, 3.848, 12.409], [0.26, 1.794, 12.549], [2.239, 6.49, 19.01], [3.031, 6.569, 22.928], [5.698, 8.323, 21.828], [2.138, 10.16, 19.003], [0.814, 3.054, 17.942], [8.495, 4.968, 19.364], [6.519, 9.117, 13.882], [6.333, 10.004, 17.741], [1.386, 2.665, 10.029], [6.437, 2.996, 11.944], [6.146, 0.594, 13.866], [9.474, 5.145, 16.317], [1.475, 9.366, 10.192], [6.011, 4.864, 19.769], [3.082, 7.309, 14.427], [0.674, 10.479, 14.705], [4.987, 5.021, 17.95], [3.309, 2.876, 11.918], [5.53, 8.354, 15.75], [8.907, 3.058, 15.705], [1.416, 1.299, 13.82], [7.866, 6.958, 11.126], [9.114, 0.328, 11.902], [1.844, 7.446, 11.969], [2.144, 6.31, 13.374], [3.636, 5.007, 13.492], [6.637, 6.938, 13.496], [4.915, 6.351, 14.851], [2.536, 2.7, 14.448], [5.236, 8.384, 17.609]]}, "notes_on_the_results": {"known_limit": "Where our DFT code holds a lanthanide's 4f shell in the core, it uses pslibrary's PAW files with an added f projector. That projector was set by agreement with VASP, so a repeat in VASP isn't wholly independent. "}, "run_times": ["melt and quench of 2 cells with the learned potential PET-MAD, 64 runs (167 atoms): 2,048 to 5,146 s each on 4 vCPUs (AMD EPYC, Intel Xeon).", "r²SCAN relaxation in our DFT code, 127 runs (167 atoms): 100 to 1,174 s each on 16 vCPUs (AMD EPYC, Intel Xeon).", "HSE06 single point in our DFT code, 4 runs (167 atoms): 507 to 1,115 s each on 16 vCPUs (AMD EPYC, Intel Xeon)."]}